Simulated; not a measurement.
{"formula": "Ag3In(AsO4)2", "space_group": "C2/m", "property": "lattice thermal conductivity", "of": {"temperature_K": 300}, "method": {"name": "harmonic phonons by finite displacements in r²SCAN", "program": "Our DFT code for the forces and phonopy 4.13 for the interpolation, with our own scripts for the force constants and sums", "known_error": "In our tests of r²SCAN, 11 of 136 crystals with a measured structure had an imaginary mode, and in 7 crystals whose lowest mode was at 20i to 73i cm⁻¹, VASP's lay within 9 cm⁻¹ of it."}, "notes": ["Wavevectors q are in the reciprocal axes of the conventional cell.", "The remaining notes are on the crystal's structure and ground state.", "r²SCAN puts Cu's and Ag's filled d levels too high, so such a compound's gap is typically 0.8 to 1.5 eV too narrow, and can close."], "caution": "Some of these results are doubtful; see the notes after them.", "structure": {"cell": {"a": 9.048, "b": 5.743, "c": 7.259, "beta": 92.7}, "sites": [["Ag", "2a", 0, 0, 0], ["Ag", "4i", 0.3215, 0, 0.8123], ["In", "2c", 0, 0, 0.5], ["As", "4i", 0.3443, 0, 0.2963], ["O", "4i", 0.2388, 0, 0.4816], ["O", "4i", 0.2386, 0, 0.1002], ["O", "8j", 0.0391, 0.2657, 0.7072]], "relaxed_in": "r²SCAN", "starting_structure": "a calculated one, made by putting other elements into a structure from the Materials Project or the Crystallography Open Database and relaxing it with the learned potential PET-OMat"}, "values": {"conductivity_W_per_m_K": null}, "ground_state": {"method": "r²SCAN", "program": "our DFT code", "energy_above_hull_meV_per_atom": 10, "magnetic_order": "none"}, "notes_on_the_results": {"notes": ["No conductivity was calculated, since the Boltzmann equation needs every phonon to be real.", "There are imaginary modes at 4 of the 6 wavevectors that were calculated. The lowest calculated mode is 55i cm⁻¹ at q = (0, 0, 1/2). It has 68% of its kinetic energy on O and 32% on Ag. O moves furthest. So the crystal would distort at 0 K, unless zero-point motion prevents it. Heat can make such a structure stable, which harmonic phonons can't show."]}, "run_times": {"this_property": ["Our DFT code, r²SCAN single point, 118 runs: from 15 s (14 atoms, 384 k-points) to 79 s (28 atoms, 192 k-points) on 16 vCPUs, summing to 85 min.", "Our DFT code, r²SCAN DFPT permittivity and Born charges with their ground state (14 atoms, 147 k-points, further k-points of its own for the field's response): 1.7 min on 16 vCPUs (AMD EPYC).", "phonopy, phonon spectrum and thermal properties from given force constants (14 atoms): 5 s on 4 vCPUs (AMD EPYC).", "phonopy, phonon density of states from given force constants (14 atoms): 3 s on 4 vCPUs (AMD EPYC).", "Together these used 23 vCPU-hours."]}}